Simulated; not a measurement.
{"material": "amorphous Si₂Y₂O₇ on GaN", "family": "amorphous insulators on GaN and silicon carbide", "design": {"channel": "GaN", "host": "Si", "guest": "Y", "share": 0.5, "nitrogen": 0}, "what": "one periodic stack of amorphous Si₂Y₂O₇ and GaN(0001), with two interfaces", "formula": "Ga120Y20H18N120O79Si20", "method": "Quenched from the melt with the learned potential PET-MAD, and partly relaxed in r²SCAN with the channel's inner planes held. The barriers use this stack's line-up, HSE06 edges for the channel, and dielectric-dependent PBE0 edges for the vibrating glass. The channel is two mirrored halves, whose backs are capped with hydrogen and face each other across a gap.", "check_against_measurements": {"summary": "Barriers for holes were compared with 18 photoemission values from three groups, mostly of simple oxides on GaN. A change of insulator within one group's values was 0.63 eV off, against 1.03 eV for predicting no change, but among the metal oxides alone it was hardly better than predicting no change. Barriers for electrons failed the same check (1.6 eV off, no better than no change), and oxynitrides, the interface's own dipole and the other properties are unchecked.", "properties": {"barrier for holes": {"bar": "missed, with an error in a change of 0.63 eV, where 0.5 was allowed and predicting no change gives 1.03", "least_change_taken_as_resolved": "0.65 eV"}}, "failed": {"barrier for electrons": "an error in a change of 1.63 eV, against a bar of 0.50 and 1.60 for predicting no change"}}, "known_limit": "Against 12 measured cases on GaN and SiC, ten of this method's conduction edges were within about 0.8 eV, as often high as low. MgO's was about 3 eV too low, and that of an oxide of Al and Ti 1.5 eV too high. So a change in the barrier for electrons between insulators was no better than predicting none.", "caveats": ["By our own rule, a cell is partly crystallised if its cations' strongest Bragg peak is over half a perfect crystal's. Glassy ones have 0.15 to 0.4 of it, and some lie between.", "The hybrid's gaps of these glasses can miss those of real films by about 2 eV either way. Silica's is 9.9 eV against a measured 8.9 (Afanas'ev and Stesmans, 2000), and MgO's barriers on GaN are 2.3 eV for holes and 0.1 for electrons, against a measured 1.2 and 2.8 (Supardan and colleagues, 2019)."], "against_photoemission": "This very pair wasn't compared. In the check's SiO₂ on GaN, the barrier for holes is within 0.1 eV of the median of 2 series of measurements (whose values span 1.2 eV). This design may miss by another amount.", "quench_ps": 13.8, "partly_crystallised": false, "strongest_bragg_peak_of_the_cations": 0.331, "barriers_ev": {"electrons": 2.587, "holes": 1.55}, "r2scan_gap_at_one_k_point_ev": 2.411, "largest_force_left_ev_angstrom": 0.123, "structure_from_learned_potential": {"lattice_angstrom": [[9.567, 5.524, 0.0], [-9.567, 5.524, 0.0], [0.0, 0.0, 45.898]], "sites_fractional": [["Ga", 0.9962, 0.4977, 0.6123], ["Ga", 0.1622, 0.8296, 0.6134], ["Ga", 0.0037, 0.0009, 0.6126], ["Ga", 0.1584, 0.3295, 0.6127], ["Ga", 0.3304, 0.6699, 0.6118], ["Ga", 0.3306, 0.1682, 0.6086], ["Ga", 0.4964, 0.4975, 0.6073], ["Ga", 0.6687, 0.8368, 0.6067], ["Ga", 0.498, 0.0014, 0.608], ["Ga", 0.6654, 0.3355, 0.6115], ["Ga", 0.8334, 0.6702, 0.6149], ["Ga", 0.8301, 0.1646, 0.6109], ["N", 0.1631, 0.6645, 0.5977], ["N", 0.3285, 0.9981, 0.5977], ["N", 0.1643, 0.1674, 0.5967], ["N", 0.3275, 0.4992, 0.5981], ["N", 0.4988, 0.8336, 0.5957], ["N", 0.4997, 0.3328, 0.5953], ["N", 0.6667, 0.667, 0.5975], ["N", 0.8379, 0.0033, 0.5969], ["N", 0.6666, 0.17, 0.597], ["N", 0.8307, 0.5032, 0.5986], ["N", 0.9987, 0.8324, 0.5981], ["N", 0.994, 0.3314, 0.5973], ["Ga", 0.1658, 0.6664, 0.5553], ["Ga", 0.3314, 0.9989, 0.5547], ["Ga", 0.1656, 0.1668, 0.5546], ["Ga", 0.3312, 0.4997, 0.555], ["Ga", 0.499, 0.8325, 0.5537], ["Ga", 0.5005, 0.3328, 0.5536], ["Ga", 0.6683, 0.6665, 0.5544], ["Ga", 0.8356, 0.0017, 0.5543], ["Ga", 0.6676, 0.1681, 0.5544], ["Ga", 0.8333, 0.5011, 0.5557], ["Ga", 0.9998, 0.833, 0.5557], ["Ga", 0.9995, 0.3335, 0.555], ["N", 0.0, 0.5, 0.5408], ["N", 0.1667, 0.8333, 0.5408], ["N", 0.0, 0.0, 0.5408], ["N", 0.1667, 0.3333, 0.5408], ["N", 0.3333, 0.6667, 0.5408], ["N", 0.3333, 0.1667, 0.5408], ["N", 0.5, 0.5, 0.5408], ["N", 0.6667, 0.8333, 0.5408], ["N", 0.5, 0.0, 0.5408], ["N", 0.6667, 0.3333, 0.5408], ["N", 0.8333, 0.6667, 0.5408], ["N", 0.8333, 0.1667, 0.5408], ["Ga", 0.0, 0.5, 0.4981], ["Ga", 0.1667, 0.8333, 0.4981], ["Ga", 0.0, 0.0, 0.4981], ["Ga", 0.1667, 0.3333, 0.4981], ["Ga", 0.3333, 0.6667, 0.4981], ["Ga", 0.3333, 0.1667, 0.4981], ["Ga", 0.5, 0.5, 0.4981], ["Ga", 0.6667, 0.8333, 0.4981], ["Ga", 0.5, 0.0, 0.4981], ["Ga", 0.6667, 0.3333, 0.4981], ["Ga", 0.8333, 0.6667, 0.4981], ["Ga", 0.8333, 0.1667, 0.4981], ["N", 0.1667, 0.6667, 0.4842], ["N", 0.3333, 1.0, 0.4842], ["N", 0.1667, 0.1667, 0.4842], ["N", 0.3333, 0.5, 0.4842], ["N", 0.5, 0.8333, 0.4842], ["N", 0.5, 0.3333, 0.4842], ["N", 0.6667, 0.6667, 0.4842], ["N", 0.8333, 1.0, 0.4842], ["N", 0.6667, 0.1667, 0.4842], ["N", 0.8333, 0.5, 0.4842], ["N", 0.0, 0.8333, 0.4842], ["N", 1.0, 0.3333, 0.4842], ["Ga", 0.1667, 0.6667, 0.4415], ["Ga", 0.3333, 1.0, 0.4415], ["Ga", 0.1667, 0.1667, 0.4415], ["Ga", 0.3333, 0.5, 0.4415], ["Ga", 0.5, 0.8333, 0.4415], ["Ga", 0.5, 0.3333, 0.4415], ["Ga", 0.6667, 0.6667, 0.4415], ["Ga", 0.8333, 1.0, 0.4415], ["Ga", 0.6667, 0.1667, 0.4415], ["Ga", 0.8333, 0.5, 0.4415], ["Ga", 0.0, 0.8333, 0.4415], ["Ga", 1.0, 0.3333, 0.4415], ["N", 0.0, 0.5, 0.4276], ["N", 0.1667, 0.8333, 0.4276], ["N", 0.0, 0.0, 0.4276], ["N", 0.1667, 0.3333, 0.4276], ["N", 0.3333, 0.6667, 0.4276], ["N", 0.3333, 0.1667, 0.4276], ["N", 0.5, 0.5, 0.4276], ["N", 0.6667, 0.8333, 0.4276], ["N", 0.5, 0.0, 0.4276], ["N", 0.6667, 0.3333, 0.4276], ["N", 0.8333, 0.6667, 0.4276], ["N", 0.8333, 0.1667, 0.4276], ["Ga", 0.0, 0.5, 0.385], ["Ga", 0.1667, 0.8333, 0.385], ["Ga", 0.0, 0.0, 0.385], ["Ga", 0.1667, 0.3333, 0.385], ["Ga", 0.3333, 0.6667, 0.385], ["Ga", 0.3333, 0.1667, 0.385], ["Ga", 0.5, 0.5, 0.385], ["Ga", 0.6667, 0.8333, 0.385], ["Ga", 0.5, 0.0, 0.385], ["Ga", 0.6667, 0.3333, 0.385], ["Ga", 0.8333, 0.6667, 0.385], ["Ga", 0.8333, 0.1667, 0.385], ["N", 0.1667, 0.6667, 0.371], ["N", 0.3333, 1.0, 0.371], ["N", 0.1667, 0.1667, 0.371], ["N", 0.3333, 0.5, 0.371], ["N", 0.5, 0.8333, 0.371], ["N", 0.5, 0.3333, 0.371], ["N", 0.6667, 0.6667, 0.371], ["N", 0.8333, 1.0, 0.371], ["N", 0.6667, 0.1667, 0.371], ["N", 0.8333, 0.5, 0.371], ["N", 0.0, 0.8333, 0.371], ["N", 1.0, 0.3333, 0.371], ["H", 0.3333, 1.0, 0.3488], ["H", 0.1667, 0.1667, 0.3488], ["H", 0.3333, 0.5, 0.3488], ["H", 0.5, 0.8333, 0.3488], ["H", 0.6667, 0.6667, 0.3488], ["H", 0.6667, 0.1667, 0.3488], ["H", 0.8333, 0.5, 0.3488], ["H", 0.0, 0.8333, 0.3488], ["H", 1.0, 0.3333, 0.3488], ["Ga", 0.0024, 0.5059, 0.0004], ["Ga", 0.1663, 0.8378, 0.9989], ["Ga", 0.0041, 0.0037, 0.0037], ["Ga", 0.1676, 0.3367, 0.9983], ["Ga", 0.3326, 0.664, 0.9984], ["Ga", 0.3424, 0.1719, 0.9977], ["Ga", 0.504, 0.5025, 0.9981], ["Ga", 0.6694, 0.8365, 0.0004], ["Ga", 0.5024, 0.0053, 0.0009], ["Ga", 0.6717, 0.3378, 0.0007], ["Ga", 0.836, 0.6698, 0.0025], ["Ga", 0.836, 0.1709, 0.0041], ["N", 0.1715, 0.674, 0.0132], ["N", 0.3336, 0.002, 0.0135], ["N", 0.1733, 0.171, 0.0124], ["N", 0.3358, 0.5002, 0.0133], ["N", 0.502, 0.8357, 0.0125], ["N", 0.5039, 0.3382, 0.0139], ["N", 0.6677, 0.6707, 0.0137], ["N", 0.8348, 0.0006, 0.0153], ["N", 0.6685, 0.1686, 0.0154], ["N", 0.8346, 0.5038, 0.0149], ["N", 0.0024, 0.8367, 0.0156], ["N", 0.0038, 0.3378, 0.0149], ["Ga", 0.1679, 0.6682, 0.0559], ["Ga", 0.3327, 0.0004, 0.0561], ["Ga", 0.1692, 0.1688, 0.056], ["Ga", 0.334, 0.5001, 0.0558], ["Ga", 0.4997, 0.8332, 0.056], ["Ga", 0.5003, 0.3342, 0.0561], ["Ga", 0.6659, 0.6665, 0.0565], ["Ga", 0.8329, 0.9992, 0.0576], ["Ga", 0.6663, 0.167, 0.0574], ["Ga", 0.8334, 0.4998, 0.057], ["Ga", 0.0009, 0.8334, 0.0575], ["Ga", 0.0018, 0.3348, 0.0569], ["N", 0.0, 0.5, 0.0705], ["N", 0.1667, 0.8333, 0.0705], ["N", 0.0, 0.0, 0.0705], ["N", 0.1667, 0.3333, 0.0705], ["N", 0.3333, 0.6667, 0.0705], ["N", 0.3333, 0.1667, 0.0705], ["N", 0.5, 0.5, 0.0705], ["N", 0.6667, 0.8333, 0.0705], ["N", 0.5, 0.0, 0.0705], ["N", 0.6667, 0.3333, 0.0705], ["N", 0.8333, 0.6667, 0.0705], ["N", 0.8333, 0.1667, 0.0705], ["Ga", 0.0, 0.5, 0.1132], ["Ga", 0.1667, 0.8333, 0.1132], ["Ga", 0.0, 0.0, 0.1132], ["Ga", 0.1667, 0.3333, 0.1132], ["Ga", 0.3333, 0.6667, 0.1132], ["Ga", 0.3333, 0.1667, 0.1132], ["Ga", 0.5, 0.5, 0.1132], ["Ga", 0.6667, 0.8333, 0.1132], ["Ga", 0.5, 0.0, 0.1132], ["Ga", 0.6667, 0.3333, 0.1132], ["Ga", 0.8333, 0.6667, 0.1132], ["Ga", 0.8333, 0.1667, 0.1132], ["N", 0.1667, 0.6667, 0.1271], ["N", 0.3333, 1.0, 0.1271], ["N", 0.1667, 0.1667, 0.1271], ["N", 0.3333, 0.5, 0.1271], ["N", 0.5, 0.8333, 0.1271], ["N", 0.5, 0.3333, 0.1271], ["N", 0.6667, 0.6667, 0.1271], ["N", 0.8333, 1.0, 0.1271], ["N", 0.6667, 0.1667, 0.1271], ["N", 0.8333, 0.5, 0.1271], ["N", 0.0, 0.8333, 0.1271], ["N", 1.0, 0.3333, 0.1271], ["Ga", 0.1667, 0.6667, 0.1698], ["Ga", 0.3333, 1.0, 0.1698], ["Ga", 0.1667, 0.1667, 0.1698], ["Ga", 0.3333, 0.5, 0.1698], ["Ga", 0.5, 0.8333, 0.1698], ["Ga", 0.5, 0.3333, 0.1698], ["Ga", 0.6667, 0.6667, 0.1698], ["Ga", 0.8333, 1.0, 0.1698], ["Ga", 0.6667, 0.1667, 0.1698], ["Ga", 0.8333, 0.5, 0.1698], ["Ga", 0.0, 0.8333, 0.1698], ["Ga", 1.0, 0.3333, 0.1698], ["N", 0.0, 0.5, 0.1837], ["N", 0.1667, 0.8333, 0.1837], ["N", 0.0, 0.0, 0.1837], ["N", 0.1667, 0.3333, 0.1837], ["N", 0.3333, 0.6667, 0.1837], ["N", 0.3333, 0.1667, 0.1837], ["N", 0.5, 0.5, 0.1837], ["N", 0.6667, 0.8333, 0.1837], ["N", 0.5, 0.0, 0.1837], ["N", 0.6667, 0.3333, 0.1837], ["N", 0.8333, 0.6667, 0.1837], ["N", 0.8333, 0.1667, 0.1837], ["Ga", 0.0, 0.5, 0.2263], ["Ga", 0.1667, 0.8333, 0.2263], ["Ga", 0.0, 0.0, 0.2263], ["Ga", 0.1667, 0.3333, 0.2263], ["Ga", 0.3333, 0.6667, 0.2263], ["Ga", 0.3333, 0.1667, 0.2263], ["Ga", 0.5, 0.5, 0.2263], ["Ga", 0.6667, 0.8333, 0.2263], ["Ga", 0.5, 0.0, 0.2263], ["Ga", 0.6667, 0.3333, 0.2263], ["Ga", 0.8333, 0.6667, 0.2263], ["Ga", 0.8333, 0.1667, 0.2263], ["N", 0.1667, 0.6667, 0.2403], ["N", 0.3333, 1.0, 0.2403], ["N", 0.1667, 0.1667, 0.2403], ["N", 0.3333, 0.5, 0.2403], ["N", 0.5, 0.8333, 0.2403], ["N", 0.5, 0.3333, 0.2403], ["N", 0.6667, 0.6667, 0.2403], ["N", 0.8333, 1.0, 0.2403], ["N", 0.6667, 0.1667, 0.2403], ["N", 0.8333, 0.5, 0.2403], ["N", 0.0, 0.8333, 0.2403], ["N", 1.0, 0.3333, 0.2403], ["H", 0.3333, 1.0, 0.2625], ["H", 0.1667, 0.1667, 0.2625], ["H", 0.3333, 0.5, 0.2625], ["H", 0.5, 0.8333, 0.2625], ["H", 0.6667, 0.6667, 0.2625], ["H", 0.6667, 0.1667, 0.2625], ["H", 0.8333, 0.5, 0.2625], ["H", 0.0, 0.8333, 0.2625], ["H", 1.0, 0.3333, 0.2625], ["Si", 0.7701, 0.4347, 0.799], ["O", 0.719, 0.9495, 0.7663], ["Y", 0.6899, 0.6554, 0.9273], ["Y", 0.5271, 0.7719, 0.8637], ["O", 0.662, 0.5063, 0.8929], ["O", 0.3895, 0.5876, 0.7127], ["Si", 0.4921, 0.3375, 0.6607], ["Si", 0.2431, 0.793, 0.8712], ["Si", 0.0221, 0.8562, 0.7462], ["O", 0.8771, 0.025, 0.8091], ["O", 0.1792, 0.8906, 0.8766], ["O", 0.793, 0.1623, 0.8698], ["O", 0.5153, 0.9953, 0.6482], ["O", 0.5156, 0.0282, 0.8007], ["O", 0.6519, 0.6939, 0.7097], ["O", 0.6996, 0.8738, 0.9567], ["Y", 0.495, 0.8821, 0.7625], ["O", 0.1619, 0.458, 0.9012], ["O", 0.5009, 0.483, 0.6486], ["O", 0.5571, 0.1851, 0.9132], ["O", 0.1663, 0.8091, 0.6529], ["O", 0.9726, 0.4757, 0.6517], ["O", 0.1155, 0.2972, 0.6511], ["O", 0.8534, 0.7065, 0.9627], ["O", 0.3392, 0.2853, 0.8127], ["O", 0.2713, 0.4729, 0.8051], ["Y", 0.0077, 0.9233, 0.8671], ["O", 0.2001, 0.5173, 0.754], ["Si", 0.5217, 0.4424, 0.8729], ["O", 0.1388, 0.3805, 0.7056], ["O", 0.0186, 0.9992, 0.6523], ["Y", 0.3438, 0.8666, 0.6818], ["O", 0.8777, 0.07, 0.9153], ["Y", 0.4862, 0.2128, 0.8143], ["O", 0.9771, 0.9625, 0.7596], ["Y", 0.3406, 0.4825, 0.9306], ["Si", 0.7708, 0.0245, 0.8866], ["O", 0.4538, 0.3393, 0.6953], ["Si", 0.8092, 0.3682, 0.7345], ["O", 0.8558, 0.1526, 0.9641], ["Y", 0.9859, 0.3547, 0.9362], ["O", 0.8319, 0.4179, 0.7684], ["O", 0.2845, 0.0086, 0.8137], ["Si", 0.5271, 0.617, 0.7329], ["O", 0.1331, 0.8647, 0.9598], ["Si", 0.0653, 0.4788, 0.8768], ["O", 0.9195, 0.4269, 0.8945], ["O", 0.5266, 0.5217, 0.9584], ["O", 0.508, 0.0273, 0.9602], ["Si", 0.3194, 0.0364, 0.7305], ["O", 0.3499, 0.6603, 0.959], ["O", 0.1909, 0.9462, 0.7526], ["Si", 0.9882, 0.842, 0.9476], ["Si", 0.8996, 0.7315, 0.8003], ["Si", 0.7389, 0.8853, 0.7972], ["O", 0.9992, 0.8564, 0.8215], ["Si", 0.1604, 0.3951, 0.7786], ["O", 0.756, 0.7414, 0.7952], ["Y", 0.4708, 0.8413, 0.9324], ["O", 0.0554, 0.3782, 0.85], ["O", 0.744, 0.3123, 0.8227], ["O", 0.3047, 0.7907, 0.7869], ["O", 0.4171, 0.9667, 0.7282], ["O", 0.6585, 0.3519, 0.7256], ["Si", 0.8474, 0.0167, 0.949], ["Y", 0.9931, 0.6464, 0.6801], ["Y", 0.4983, 0.5346, 0.7989], ["O", 0.6174, 0.4179, 0.7928], ["O", 0.5318, 0.3163, 0.8565], ["Y", 0.8808, 0.214, 0.8253], ["O", 0.9188, 0.4724, 0.7109], ["Y", 0.8583, 0.8691, 0.6842], ["O", 0.3592, 0.8474, 0.8436], ["O", 0.5062, 0.4671, 0.7448], ["O", 0.5823, 0.9057, 0.6925], ["Y", 0.9466, 0.3067, 0.6816], ["O", 0.5078, 0.5487, 0.8489], ["O", 0.1569, 0.2531, 0.7662], ["O", 0.5217, 0.6766, 0.9084], ["O", 0.9949, 0.3196, 0.7869], ["O", 0.9734, 0.9846, 0.9607], ["O", 0.346, 0.2087, 0.6483], ["O", 0.121, 0.6329, 0.8636], ["O", 0.5122, 0.6834, 0.7623], ["Y", 0.7011, 0.3098, 0.881], ["O", 0.9341, 0.8299, 0.9147], ["Y", 0.1355, 0.0797, 0.8], ["O", 0.3894, 0.1843, 0.9588], ["Si", 0.6445, 0.9817, 0.662], ["O", 0.7865, 0.1269, 0.653], ["O", 0.6695, 0.3084, 0.9616], ["Y", 0.508, 0.6625, 0.6711], ["O", 0.3736, 0.3791, 0.89], ["O", 0.9947, 0.5052, 0.9619], ["O", 0.5961, 0.8173, 0.8166], ["O", 0.9603, 0.7246, 0.7685], ["O", 0.6773, 0.8581, 0.6481], ["Si", 0.2181, 0.5351, 0.7192], ["Si", 0.354, 0.9092, 0.8108], ["O", 0.3585, 0.6974, 0.6512], ["Y", 0.1642, 0.173, 0.6806], ["O", 0.2028, 0.6617, 0.705], ["Si", 0.5274, 0.1809, 0.9474], ["O", 0.4029, 0.1944, 0.7452], ["O", 0.1608, 0.3426, 0.9585], ["O", 0.8409, 0.6912, 0.6551], ["O", 0.6272, 0.3294, 0.6514], ["O", 0.6109, 0.9497, 0.8963], ["O", 0.9582, 0.0852, 0.7032], ["O", 0.7838, 0.9045, 0.8691], ["O", 0.2665, 0.0379, 0.6981], ["O", 0.8147, 0.227, 0.7281], ["Si", 0.5096, 0.3378, 0.7284], ["O", 0.8612, 0.5836, 0.8153], ["Y", 0.928, 0.1292, 0.7493], ["Y", 0.2414, 0.3458, 0.8487], ["O", 0.9789, 0.8048, 0.7129], ["O", 0.3399, 0.7744, 0.8949], ["O", 0.0988, 0.1281, 0.8471]]}, "structure_after_r2scan": {"lattice_angstrom": [[9.567, 5.524, 0.0], [-9.567, 5.524, 0.0], [0.0, 0.0, 45.898]], "sites_fractional": [["Ga", 0.996, 0.4952, 0.6123], ["Ga", 0.162, 0.8271, 0.6136], ["Ga", 0.0035, 0.9985, 0.6128], ["Ga", 0.1577, 0.3266, 0.6127], ["Ga", 0.3307, 0.6675, 0.6117], ["Ga", 0.3302, 0.1662, 0.6087], ["Ga", 0.4962, 0.4953, 0.6075], ["Ga", 0.6683, 0.8347, 0.6069], ["Ga", 0.4978, 0.9993, 0.6082], ["Ga", 0.665, 0.3335, 0.6116], ["Ga", 0.8334, 0.668, 0.6149], ["Ga", 0.8297, 0.1625, 0.6111], ["N", 0.1631, 0.6623, 0.5977], ["N", 0.3285, 0.9963, 0.5979], ["N", 0.164, 0.165, 0.5966], ["N", 0.3274, 0.4966, 0.5981], ["N", 0.4991, 0.8323, 0.5957], ["N", 0.4995, 0.331, 0.5954], ["N", 0.6663, 0.665, 0.5976], ["N", 0.8375, 0.0014, 0.597], ["N", 0.6664, 0.1681, 0.5972], ["N", 0.8304, 0.501, 0.5985], ["N", 0.9987, 0.8304, 0.5981], ["N", 0.9934, 0.3289, 0.5973], ["Ga", 0.1658, 0.6662, 0.5554], ["Ga", 0.3314, 0.9986, 0.5548], ["Ga", 0.1655, 0.1665, 0.5547], ["Ga", 0.3312, 0.4994, 0.5551], ["Ga", 0.499, 0.8325, 0.5538], ["Ga", 0.5005, 0.3327, 0.5537], ["Ga", 0.6682, 0.6663, 0.5546], ["Ga", 0.8357, 0.0016, 0.5545], ["Ga", 0.6676, 0.1679, 0.5546], ["Ga", 0.8333, 0.5009, 0.5558], ["Ga", 0.9999, 0.8328, 0.5557], ["Ga", 0.9993, 0.3332, 0.5551], ["N", 0.0, 0.5, 0.5408], ["N", 0.1667, 0.8333, 0.5408], ["N", 0.0, 0.0, 0.5408], ["N", 0.1667, 0.3333, 0.5408], ["N", 0.3333, 0.6667, 0.5408], ["N", 0.3333, 0.1667, 0.5408], ["N", 0.5, 0.5, 0.5408], ["N", 0.6667, 0.8333, 0.5408], ["N", 0.5, 0.0, 0.5408], ["N", 0.6667, 0.3333, 0.5408], ["N", 0.8333, 0.6667, 0.5408], ["N", 0.8333, 0.1667, 0.5408], ["Ga", 0.0, 0.5, 0.4981], ["Ga", 0.1667, 0.8333, 0.4981], ["Ga", 0.0, 0.0, 0.4981], ["Ga", 0.1667, 0.3333, 0.4981], ["Ga", 0.3333, 0.6667, 0.4981], ["Ga", 0.3333, 0.1667, 0.4981], ["Ga", 0.5, 0.5, 0.4981], ["Ga", 0.6667, 0.8333, 0.4981], ["Ga", 0.5, 0.0, 0.4981], ["Ga", 0.6667, 0.3333, 0.4981], ["Ga", 0.8333, 0.6667, 0.4981], ["Ga", 0.8333, 0.1667, 0.4981], ["N", 0.1667, 0.6667, 0.4842], ["N", 0.3333, 1.0, 0.4842], ["N", 0.1667, 0.1667, 0.4842], ["N", 0.3333, 0.5, 0.4842], ["N", 0.5, 0.8333, 0.4842], ["N", 0.5, 0.3333, 0.4842], ["N", 0.6667, 0.6667, 0.4842], ["N", 0.8333, 1.0, 0.4842], ["N", 0.6667, 0.1667, 0.4842], ["N", 0.8333, 0.5, 0.4842], ["N", 0.0, 0.8333, 0.4842], ["N", 1.0, 0.3333, 0.4842], ["Ga", 0.1667, 0.6667, 0.4415], ["Ga", 0.3333, 1.0, 0.4415], ["Ga", 0.1667, 0.1667, 0.4415], ["Ga", 0.3333, 0.5, 0.4415], ["Ga", 0.5, 0.8333, 0.4415], ["Ga", 0.5, 0.3333, 0.4415], ["Ga", 0.6667, 0.6667, 0.4415], ["Ga", 0.8333, 1.0, 0.4415], ["Ga", 0.6667, 0.1667, 0.4415], ["Ga", 0.8333, 0.5, 0.4415], ["Ga", 0.0, 0.8333, 0.4415], ["Ga", 1.0, 0.3333, 0.4415], ["N", 0.0, 0.5, 0.4276], ["N", 0.1667, 0.8333, 0.4276], ["N", 0.0, 0.0, 0.4276], ["N", 0.1667, 0.3333, 0.4276], ["N", 0.3333, 0.6667, 0.4276], ["N", 0.3333, 0.1667, 0.4276], ["N", 0.5, 0.5, 0.4276], ["N", 0.6667, 0.8333, 0.4276], ["N", 0.5, 0.0, 0.4276], ["N", 0.6667, 0.3333, 0.4276], ["N", 0.8333, 0.6667, 0.4276], ["N", 0.8333, 0.1667, 0.4276], ["Ga", 0.0, 0.5, 0.385], ["Ga", 0.1667, 0.8333, 0.385], ["Ga", 0.0, 0.0, 0.385], ["Ga", 0.1667, 0.3333, 0.385], ["Ga", 0.3333, 0.6667, 0.385], ["Ga", 0.3333, 0.1667, 0.385], ["Ga", 0.5, 0.5, 0.385], ["Ga", 0.6667, 0.8333, 0.385], ["Ga", 0.5, 0.0, 0.385], ["Ga", 0.6667, 0.3333, 0.385], ["Ga", 0.8333, 0.6667, 0.385], ["Ga", 0.8333, 0.1667, 0.385], ["N", 0.1667, 0.6667, 0.371], ["N", 0.3333, 1.0, 0.371], ["N", 0.1667, 0.1667, 0.371], ["N", 0.3333, 0.5, 0.371], ["N", 0.5, 0.8333, 0.371], ["N", 0.5, 0.3333, 0.371], ["N", 0.6667, 0.6667, 0.371], ["N", 0.8333, 1.0, 0.371], ["N", 0.6667, 0.1667, 0.371], ["N", 0.8333, 0.5, 0.371], ["N", 0.0, 0.8333, 0.371], ["N", 1.0, 0.3333, 0.371], ["H", 0.3333, 1.0, 0.3488], ["H", 0.1667, 0.1667, 0.3488], ["H", 0.3333, 0.5, 0.3488], ["H", 0.5, 0.8333, 0.3488], ["H", 0.6667, 0.6667, 0.3488], ["H", 0.6667, 0.1667, 0.3488], ["H", 0.8333, 0.5, 0.3488], ["H", 0.0, 0.8333, 0.3488], ["H", 1.0, 0.3333, 0.3488], ["Ga", 0.0023, 0.5055, 0.0], ["Ga", 0.1662, 0.8373, 0.999], ["Ga", 0.004, 0.0027, 0.0037], ["Ga", 0.1677, 0.3363, 0.9982], ["Ga", 0.333, 0.6635, 0.9984], ["Ga", 0.3422, 0.1706, 0.9977], ["Ga", 0.5037, 0.5014, 0.998], ["Ga", 0.6692, 0.8356, 0.0004], ["Ga", 0.5021, 0.004, 0.0011], ["Ga", 0.6709, 0.3363, 0.0004], ["Ga", 0.8354, 0.6689, 0.0026], ["Ga", 0.8359, 0.1699, 0.0039], ["N", 0.1714, 0.6734, 0.0131], ["N", 0.3335, 0.0011, 0.0136], ["N", 0.1732, 0.1702, 0.0124], ["N", 0.3359, 0.4996, 0.0134], ["N", 0.5022, 0.8351, 0.0127], ["N", 0.5038, 0.3372, 0.0139], ["N", 0.6673, 0.6699, 0.0138], ["N", 0.8349, 0.9998, 0.0153], ["N", 0.6687, 0.1678, 0.0153], ["N", 0.8342, 0.5026, 0.0147], ["N", 0.0022, 0.8361, 0.0156], ["N", 0.0036, 0.3372, 0.0147], ["Ga", 0.1678, 0.6681, 0.0558], ["Ga", 0.3327, 0.0002, 0.0561], ["Ga", 0.1693, 0.1688, 0.0559], ["Ga", 0.3339, 0.4999, 0.0557], ["Ga", 0.4997, 0.8332, 0.056], ["Ga", 0.5003, 0.3342, 0.056], ["Ga", 0.6657, 0.6664, 0.0564], ["Ga", 0.8329, 0.9993, 0.0576], ["Ga", 0.6664, 0.167, 0.0573], ["Ga", 0.8333, 0.4996, 0.0568], ["Ga", 0.0009, 0.8333, 0.0575], ["Ga", 0.0018, 0.3349, 0.0567], ["N", 0.0, 0.5, 0.0705], ["N", 0.1667, 0.8333, 0.0705], ["N", 0.0, 0.0, 0.0705], ["N", 0.1667, 0.3333, 0.0705], ["N", 0.3333, 0.6667, 0.0705], ["N", 0.3333, 0.1667, 0.0705], ["N", 0.5, 0.5, 0.0705], ["N", 0.6667, 0.8333, 0.0705], ["N", 0.5, 0.0, 0.0705], ["N", 0.6667, 0.3333, 0.0705], ["N", 0.8333, 0.6667, 0.0705], ["N", 0.8333, 0.1667, 0.0705], ["Ga", 0.0, 0.5, 0.1132], ["Ga", 0.1667, 0.8333, 0.1132], ["Ga", 0.0, 0.0, 0.1132], ["Ga", 0.1667, 0.3333, 0.1132], ["Ga", 0.3333, 0.6667, 0.1132], ["Ga", 0.3333, 0.1667, 0.1132], ["Ga", 0.5, 0.5, 0.1132], ["Ga", 0.6667, 0.8333, 0.1132], ["Ga", 0.5, 0.0, 0.1132], ["Ga", 0.6667, 0.3333, 0.1132], ["Ga", 0.8333, 0.6667, 0.1132], ["Ga", 0.8333, 0.1667, 0.1132], ["N", 0.1667, 0.6667, 0.1271], ["N", 0.3333, 1.0, 0.1271], ["N", 0.1667, 0.1667, 0.1271], ["N", 0.3333, 0.5, 0.1271], ["N", 0.5, 0.8333, 0.1271], ["N", 0.5, 0.3333, 0.1271], ["N", 0.6667, 0.6667, 0.1271], ["N", 0.8333, 1.0, 0.1271], ["N", 0.6667, 0.1667, 0.1271], ["N", 0.8333, 0.5, 0.1271], ["N", 0.0, 0.8333, 0.1271], ["N", 1.0, 0.3333, 0.1271], ["Ga", 0.1667, 0.6667, 0.1698], ["Ga", 0.3333, 1.0, 0.1698], ["Ga", 0.1667, 0.1667, 0.1698], ["Ga", 0.3333, 0.5, 0.1698], ["Ga", 0.5, 0.8333, 0.1698], ["Ga", 0.5, 0.3333, 0.1698], ["Ga", 0.6667, 0.6667, 0.1698], ["Ga", 0.8333, 1.0, 0.1698], ["Ga", 0.6667, 0.1667, 0.1698], ["Ga", 0.8333, 0.5, 0.1698], ["Ga", 0.0, 0.8333, 0.1698], ["Ga", 1.0, 0.3333, 0.1698], ["N", 0.0, 0.5, 0.1837], ["N", 0.1667, 0.8333, 0.1837], ["N", 0.0, 0.0, 0.1837], ["N", 0.1667, 0.3333, 0.1837], ["N", 0.3333, 0.6667, 0.1837], ["N", 0.3333, 0.1667, 0.1837], ["N", 0.5, 0.5, 0.1837], ["N", 0.6667, 0.8333, 0.1837], ["N", 0.5, 0.0, 0.1837], ["N", 0.6667, 0.3333, 0.1837], ["N", 0.8333, 0.6667, 0.1837], ["N", 0.8333, 0.1667, 0.1837], ["Ga", 0.0, 0.5, 0.2263], ["Ga", 0.1667, 0.8333, 0.2263], ["Ga", 0.0, 0.0, 0.2263], ["Ga", 0.1667, 0.3333, 0.2263], ["Ga", 0.3333, 0.6667, 0.2263], ["Ga", 0.3333, 0.1667, 0.2263], ["Ga", 0.5, 0.5, 0.2263], ["Ga", 0.6667, 0.8333, 0.2263], ["Ga", 0.5, 0.0, 0.2263], ["Ga", 0.6667, 0.3333, 0.2263], ["Ga", 0.8333, 0.6667, 0.2263], ["Ga", 0.8333, 0.1667, 0.2263], ["N", 0.1667, 0.6667, 0.2403], ["N", 0.3333, 1.0, 0.2403], ["N", 0.1667, 0.1667, 0.2403], ["N", 0.3333, 0.5, 0.2403], ["N", 0.5, 0.8333, 0.2403], ["N", 0.5, 0.3333, 0.2403], ["N", 0.6667, 0.6667, 0.2403], ["N", 0.8333, 1.0, 0.2403], ["N", 0.6667, 0.1667, 0.2403], ["N", 0.8333, 0.5, 0.2403], ["N", 0.0, 0.8333, 0.2403], ["N", 1.0, 0.3333, 0.2403], ["H", 0.3333, 1.0, 0.2625], ["H", 0.1667, 0.1667, 0.2625], ["H", 0.3333, 0.5, 0.2625], ["H", 0.5, 0.8333, 0.2625], ["H", 0.6667, 0.6667, 0.2625], ["H", 0.6667, 0.1667, 0.2625], ["H", 0.8333, 0.5, 0.2625], ["H", 0.0, 0.8333, 0.2625], ["H", 1.0, 0.3333, 0.2625], ["Si", 0.7664, 0.4244, 0.799], ["O", 0.7105, 0.9391, 0.7665], ["Y", 0.689, 0.6491, 0.927], ["Y", 0.5221, 0.7632, 0.8635], ["O", 0.6591, 0.5002, 0.8926], ["O", 0.3897, 0.5794, 0.713], ["Si", 0.4908, 0.334, 0.6608], ["Si", 0.2388, 0.7862, 0.8719], ["Si", 0.0196, 0.8491, 0.7465], ["O", 0.8729, 0.0158, 0.8085], ["O", 0.1767, 0.8854, 0.8776], ["O", 0.7919, 0.155, 0.8699], ["O", 0.5137, 0.9898, 0.6483], ["O", 0.506, 0.0164, 0.8008], ["O", 0.6515, 0.6883, 0.7102], ["O", 0.6979, 0.871, 0.9571], ["Y", 0.4841, 0.8663, 0.7635], ["O", 0.1589, 0.453, 0.9012], ["O", 0.5005, 0.4801, 0.6488], ["O", 0.553, 0.1776, 0.9131], ["O", 0.1652, 0.8039, 0.653], ["O", 0.9716, 0.4704, 0.6516], ["O", 0.1124, 0.2896, 0.6508], ["O", 0.8519, 0.7036, 0.9629], ["O", 0.3348, 0.2757, 0.813], ["O", 0.2667, 0.4622, 0.8049], ["Y", 0.0061, 0.9188, 0.8672], ["O", 0.1961, 0.5083, 0.7538], ["Si", 0.5178, 0.4343, 0.8729], ["O", 0.1404, 0.3728, 0.7051], ["O", 0.0181, 0.9946, 0.6524], ["Y", 0.3419, 0.8603, 0.6821], ["O", 0.8745, 0.0624, 0.9152], ["Y", 0.4805, 0.2017, 0.8145], ["O", 0.9715, 0.9534, 0.7593], ["Y", 0.3394, 0.48, 0.9303], ["Si", 0.7681, 0.0164, 0.8865], ["O", 0.4531, 0.3334, 0.6955], ["Si", 0.8091, 0.3619, 0.7343], ["O", 0.8557, 0.15, 0.9639], ["Y", 0.9844, 0.352, 0.9363], ["O", 0.8291, 0.41, 0.7682], ["O", 0.2765, 0.9987, 0.8144], ["Si", 0.5271, 0.6093, 0.7333], ["O", 0.1319, 0.862, 0.9599], ["Si", 0.0609, 0.4726, 0.8769], ["O", 0.9146, 0.4187, 0.8946], ["O", 0.5248, 0.518, 0.9582], ["O", 0.5071, 0.0232, 0.9604], ["Si", 0.3178, 0.0289, 0.7307], ["O", 0.3514, 0.6587, 0.9592], ["O", 0.1882, 0.942, 0.7528], ["Si", 0.9867, 0.8384, 0.9476], ["Si", 0.8949, 0.7228, 0.8005], ["Si", 0.7334, 0.8757, 0.7972], ["O", 0.9928, 0.8477, 0.8219], ["Si", 0.1559, 0.3859, 0.7784], ["O", 0.7512, 0.7324, 0.795], ["Y", 0.4699, 0.8381, 0.9322], ["O", 0.0529, 0.3736, 0.85], ["O", 0.7412, 0.302, 0.8225], ["O", 0.2941, 0.7788, 0.7878], ["O", 0.4114, 0.9545, 0.7288], ["O", 0.6587, 0.345, 0.725], ["Si", 0.8456, 0.0126, 0.9491], ["Y", 0.9911, 0.6399, 0.6801], ["Y", 0.4931, 0.5208, 0.7989], ["O", 0.6129, 0.4056, 0.7929], ["O", 0.528, 0.308, 0.8566], ["Y", 0.8799, 0.2056, 0.8254], ["O", 0.9196, 0.4675, 0.711], ["Y", 0.8592, 0.8641, 0.6844], ["O", 0.3533, 0.839, 0.8442], ["O", 0.5073, 0.4595, 0.7449], ["O", 0.581, 0.9006, 0.6926], ["Y", 0.9473, 0.3018, 0.6817], ["O", 0.5027, 0.5393, 0.8488], ["O", 0.1527, 0.2441, 0.7659], ["O", 0.5211, 0.6713, 0.9084], ["O", 0.9906, 0.3101, 0.7867], ["O", 0.9716, 0.981, 0.9608], ["O", 0.3446, 0.2059, 0.6484], ["O", 0.1149, 0.6272, 0.8643], ["O", 0.508, 0.6718, 0.7629], ["Y", 0.6967, 0.2995, 0.8806], ["O", 0.9317, 0.8256, 0.9149], ["Y", 0.1303, 0.072, 0.8], ["O", 0.387, 0.1791, 0.9589], ["Si", 0.6436, 0.9774, 0.6622], ["O", 0.7848, 0.1231, 0.6531], ["O", 0.6672, 0.3045, 0.9614], ["Y", 0.508, 0.6592, 0.6716], ["O", 0.3701, 0.3721, 0.8901], ["O", 0.9944, 0.5051, 0.9615], ["O", 0.5921, 0.8101, 0.817], ["O", 0.9584, 0.7181, 0.7689], ["O", 0.6773, 0.8544, 0.6483], ["Si", 0.2181, 0.5268, 0.719], ["Si", 0.345, 0.8986, 0.8114], ["O", 0.3594, 0.6926, 0.6511], ["Y", 0.1625, 0.1678, 0.681], ["O", 0.2032, 0.6531, 0.7046], ["Si", 0.5249, 0.1758, 0.9473], ["O", 0.4043, 0.1869, 0.7453], ["O", 0.1599, 0.341, 0.9585], ["O", 0.8405, 0.6859, 0.655], ["O", 0.6259, 0.3261, 0.6515], ["O", 0.6078, 0.9428, 0.8958], ["O", 0.9562, 0.0785, 0.7033], ["O", 0.7816, 0.8968, 0.8691], ["O", 0.2666, 0.0317, 0.6982], ["O", 0.8147, 0.2211, 0.7277], ["Si", 0.5098, 0.3302, 0.7284], ["O", 0.8561, 0.574, 0.8152], ["Y", 0.9203, 0.118, 0.7496], ["Y", 0.2382, 0.3397, 0.8488], ["O", 0.9777, 0.7973, 0.7131], ["O", 0.3353, 0.766, 0.8955], ["O", 0.0914, 0.1228, 0.8465]]}, "definitions": "The barrier for holes is the channel's valence edge less the insulator's, and that for electrons is the insulator's conduction edge less the channel's. By our own rule, the glass's valence edge passes over one filled level for every 20 anions, which in oxides usually puts it 0.2 to 0.7 eV under the highest, and with nitrogen can put it further. Its conduction edge passes over up to as many empty levels that are spread over fewer than ten atoms.", "run_times": ["r²SCAN and HSE06 on the channel's crystal (4 atoms): 11 s on 16 vCPUs (Intel Xeon).", "melt, quench and vibrations of the glass with PET-MAD, 6 runs (110 atoms): 1,613 to 2,934 s each on 4 vCPUs (AMD EPYC).", "r²SCAN relaxation of the glass in the DFT code, 6 runs (110 atoms): 93 to 789 s each on 16 vCPUs (AMD EPYC, Intel Xeon).", "levels of the glass in the DFT code, once with HSE06 and twice with dielectric-dependent PBE0, 6 runs (110 atoms): 239 to 396 s each on 16 vCPUs (AMD EPYC, Intel Xeon).", "melt and quench of the insulator on the channel with PET-MAD, 10 runs (287 atoms): 650 to 1,681 s each on 16 vCPUs (AMD EPYC, Intel Xeon).", "r²SCAN relaxation of the stack in the DFT code, 10 runs (377 atoms): 355 to 463 s each on 16 vCPUs (AMD EPYC)."]}